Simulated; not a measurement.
{"formula": "Ba3Bi2Te2S4", "space_group": "R-3m", "property": "effective masses", "method": {"name": "r²SCAN+rVV10 without spin–orbit coupling or phonons, as the bare bands' conductivity masses, averaged over each edge's carriers at 300 K", "program": "The DFT code and BoltzTraP2 26.3.1", "known_error": "In our tests on two lead chalcogenides, of whose gaps spin–orbit coupling takes much, masses without it were about four times the measured ones or more."}, "notes": ["A carrier's mass is the harmonic mean over directions.", "The distance to the next band is the least at one k-point, among the states within 0.1 eV of the edge.", "Values are capped at 50 mₑ. A heavier mass is only rough, and the interpolation's noise can make it far too light.", "The remaining notes are on the crystal's structure and ground state.", "The ground state's two gaps alone don't show whether spin–orbit coupling has inverted the bands.", "Without spin–orbit coupling, the gap in r²SCAN+rVV10 of a compound of Pb, Bi or Po can be far wider than the real one, as it is in PbTe and Bi₂Te₃.", "With spin–orbit coupling a gap in r²SCAN+rVV10 is usually too narrow, unless the bands are inverted, so it needn't be nearer the real one than the gap without."], "caution": "Some of these results are doubtful; see the notes after them.", "structure": {"cell": {"a": 4.408, "c": 63.337}, "sites": [["Ba", "3a", 0, 0, 0], ["Ba", "6c", 0, 0, 0.2737], ["Bi", "6c", 0, 0, 0.4491], ["Te", "6c", 0, 0, 0.1907], ["S", "6c", 0, 0, 0.0885], ["S", "6c", 0, 0, 0.3631]], "relaxed_in": "r²SCAN+rVV10", "starting_structure": "a calculated one, made by putting other elements into a structure from the Materials Project or the Crystallography Open Database and relaxing it with the learned potential PET-OMat"}, "values": {"electron_mass_mₑ": 0.28, "electron_masses_by_direction_mₑ": {"in the ab plane": 0.19, "along c": 5.7}, "electron_density_of_states_mass_mₑ": 0.38, "effective_density_of_conduction_states_at_300_K_per_cm3": 5.9e+18, "conduction_bottom_at": "Γ", "distance_to_the_next_conduction_band_eV": 0.22, "hole_mass_mₑ": 1.2, "hole_masses_by_direction_mₑ": {"in the ab plane": 0.82, "along c": "over 50"}, "hole_density_of_states_mass_mₑ": 1.2, "effective_density_of_valence_states_at_300_K_per_cm3": 3.4e+19, "valence_top_at": "Γ", "distance_to_the_next_valence_band_eV": 0.65}, "ground_state": {"method": "r²SCAN+rVV10", "program": "dft", "energy_above_hull_meV_per_atom": 29, "magnetic_order": "none"}, "notes_on_the_results": {"notes": ["Spin–orbit coupling, which is left out, takes much of HSE06's gap, so the real masses may be far from these, and even several times lighter.", "Holes, whose edge lies at Γ: 0.82 mₑ in the ab plane and 58 along c, with a harmonic mean of 1.22. Their density-of-states mass, with all bands and valleys, is 1.22 mₑ. At the edge's own wavevector, the next band lies 0.90 eV lower. Among the states within 0.1 eV of the edge, that vertical distance falls to about 0.65 eV.", "Spin–orbit coupling may invert these bands, which would make these masses false."]}, "run_times": {"this_property": ["r²SCAN+rVV10 single point with band energies, 6 runs (11 atoms, 100 k-points): from 7 s (bands at 24 k-points) to 21 s (bands at 320 k-points) on 16 vCPUs (AMD EPYC), summing to 75 s.", "BoltzTraP2, band interpolation and Boltzmann transport (11 atoms, 3 bands, 185 irreducible k-points): 9 s on 4 vCPUs (AMD EPYC).", "Together these used 21 vCPU-minutes."]}}